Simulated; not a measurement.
{"formula": "OsAs2", "space_group": "Pnnm", "property": "the gap and the moments in a hybrid functional", "method": {"name": "a hybrid functional, starting from the crystal as relaxed in r²SCAN", "program": "dft", "settings": {"hybrid": "PBE0"}, "run_in": "PBE0", "as_run": ["The DFT code calculated the crystal as relaxed in r²SCAN, with no atom moved, in PBE0, which has 25% exact exchange at every range, with the rest of exchange and correlation from PBE."], "in_general": "Bands and any moments are made self-consistent in the hybrid from the ground state's magnetic order, with atoms held and without spin–orbit coupling. The less a crystal screens, the more exact exchange it needs. In our tests against 125 nonmagnetic solids' measured gaps, HSE06 was mostly nearer where PBE0 gave under 5 eV, which averaged 0.5 too wide. PBE0 was nearer above. Beyond 6.5 eV both fell short. The DFT code gives the levels and the moments, and our own scripts find the band edges among them."}, "notes": ["The DFT code calculated the crystal as relaxed in r²SCAN, with no atom moved, in PBE0, which has 25% exact exchange at every range, with the rest of exchange and correlation from PBE."], "structure": {"cell": {"a": 5.42, "b": 6.208, "c": 3.041}, "sites": [["Os", "2a", 0, 0, 0], ["As", "4g", 0.171, 0.3664, 0]], "relaxed_in": "r²SCAN", "starting_structure": "a measured one from the Crystallography Open Database"}, "values": {"band_gap_by_PBE0_in_eV": 1.94}, "notes_on_the_results": {"notes": ["Band gap (PBE0): 1.94 eV, indirect, from a point near k = (0, 0.37, 0.19) to a point near k = (0, 0, 0.21). The least direct gap is 2.26 eV, at a point near k = (0.01, 0.25, 0.22). r²SCAN's own gap is 0.80 eV, and its least direct gap is 1.06 eV. Here k is in the reciprocal axes of the conventional cell."]}, "run_times": {"this_calculation": ["PBE0 single point (6 atoms, 180 k-points): 12 s on 16 vCPUs (AMD EPYC).", "PBE0 single point with band energies (6 atoms, 180 k-points, bands at 9 k-points): 22 s on 16 vCPUs (AMD EPYC).", "Together these used 9.1 vCPU-minutes."]}}